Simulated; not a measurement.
{"formula": "WMo", "space_group": "Cm", "property": "Bader charges", "method": {"name": "r²SCAN, with Bader's analysis of the density", "program": "our DFT code", "known_error": "In our tests on over 100 crystals, our DFT code's and VASP's mean charges of an element differed by 0.01 e in the median, and by about 0.3 e at most, in perchlorates, where our DFT code's match a calculation with all the electrons."}, "notes": ["A Bader charge is not an oxidation state: in a salt it's usually smaller, and in an alloy it also counts how the atoms share the space.", "Our own script averages the atoms' charges, and gives any maximum of the density on a bond between two like atoms of a non-metal or metalloid to those atoms.", "Electrons between the atoms, as in an electride, count as an atom's unless the density has a maximum there.", "The values leave out spin–orbit coupling."], "values": {"mean_charges_e": {"W": -0.08, "Mo": 0.08}, "mean_basin_volumes_Å3": {"W": 16.4, "Mo": 15.1}}, "structure": {"cell": {"a": 9.995, "b": 3.159, "c": 6.32, "beta": 108.43}, "sites": [["W", "2a", 0, 0, 0], ["W", "2a", 0.0006, 0, 0.4995], ["W", "2a", 0.3333, 0, 0.6663], ["Mo", "2a", 0.3335, 0, 0.1664], ["Mo", "2a", 0.6672, 0, 0.333], ["Mo", "2a", 0.6667, 0, 0.8332]], "relaxed_in": "r²SCAN", "starting_structure": "a calculated one from the Alexandria database"}, "ground_state": {"method": "r²SCAN", "program": "our DFT code", "energy_above_hull_meV_per_atom": 11, "magnetic_order": "none"}, "notes_on_the_results": {"notes": ["The remaining notes are on the crystal's structure and ground state.", "The crystal lies 11 meV per atom above another structure of this formula, one from OQMD in space group Pm-3m."]}, "run_times": {"this_property": ["Our DFT code, r²SCAN single point with Bader charges (6 atoms, 972 k-points): 56 s on 4 vCPUs (AMD EPYC)."]}}